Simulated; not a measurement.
{"title": "First ligand exchange, on α-cristobalite SiO₂(101) with 4.9 single silanols per nm²: Si₂Cl₆ binds at O–H and loses Cl as HCl, helped by one pyridine from the gas, which leaves bound to the hydrogen halide", "sort": "first ligand exchange", "process": "Steps of this sort occur in a precursor's half-cycle of atomic layer deposition. These molecules and this surface are one of many combinations that were calculated for comparison, and need not be a working process.", "equation": "O–H* + Si₂Cl₆ + pyridine → O–Si(SiCl₃)Cl₂* + pyridine·HCl", "notation": "A star marks what is bound to the surface. SiCl₃ is trichlorosilyl. Energies from the gas include the helping molecule's own adsorption.", "surface": "α-cristobalite SiO₂(101) with 4.9 single silanols per nm²", "molecules": ["Si₂Cl₆, hexachlorodisilane (HCDS)", "pyridine"], "series": [{"series": "on α-cristobalite SiO₂(101) with 4.9 single silanols per nm²: a precursor of Si binds at O–H and loses Cl as HCl, helped by one pyridine from the gas, which leaves bound to the hydrogen halide", "what_changes": "the rest of the precursor", "here": "Si₂Cl₆"}, {"series": "on α-cristobalite SiO₂(101) with 4.9 single silanols per nm²: Si₂Cl₆ binds at O–H and loses Cl as HCl, with or without a helper, whose own adsorption counts in energies from the gas", "what_changes": "the helping molecule", "here": "one pyridine from the gas, which leaves bound to the hydrogen halide"}], "method": {"slab": "The slab was cut from the bulk crystal, with two sheets of tetrahedra. Its lowest layers are held at the bulk's places, and their cut bonds are capped with H. Its top was annealed with the learned potential PET-MAD-S 1.6, and r²SCAN+rVV10 then chose among several forms. The cell has r²SCAN+rVV10's own lattice constants. For this record DFT relaxed all but the 40 held atoms of the slab's 112 (Si₃₂H₁₆O₆₄), in a periodic cell of 12.86 by 12.86 Å at 99° (1.63 nm²) that is 27.5 Å high. Any DFT that went into making the slab beforehand, as for its lattice constants, was done in our DFT code, another plane-wave PAW code.", "dft": "Plane-wave PAW DFT in VASP 6.6.1, with a cutoff of 500 eV, the Γ point alone, Gaussian smearing of 0.01 eV and a dipole correction. Each gas is one molecule in a box, at the same cutoff. The PAW datasets are VASP's C_GW_new, Cl_h, H_GW, N_GW_new, O_GW_new and Si, whose projectors are applied in real space on slabs. Structures were converged on r²SCAN+rVV10's own forces, to 0.03 eV/Å unless a doubt says otherwise, by our optimiser, in which a learned potential only chooses the next point. Each energy is then a single point from a fresh start, with its total moment held at a whole number. Where a closed shell on a slab had orbitals that polarise easily, or a narrow gap, a start with opposed moments was tried too, and a triplet if that won, if the gap was narrow or, in r²SCAN+rVV10, if one atom had filled and empty levels close together. A molecule with a small gap was tried at other total moments. Other methods began from r²SCAN+rVV10's moments, and on a slab kept an open shell's total. The lowest state is given, and that search can miss a lower one. The values in HSE06-D3(BJ), rev-vdW-DF2 and RPBE are such single points on r²SCAN+rVV10's structures, and not those methods' own minima or saddles. RPBE has no dispersion term, so can put a state that dispersion binds, as it does a large adsorbed molecule, far too high. Short launches in RPBE start each run, seed its spins, and print the charges of r²SCAN+rVV10's orbitals, which they then hold still. Their energies and forces, of which VASP can warn, aren't used.", "search": "Paths were searched with the potential PET-MAD (PET-MAD-S 1.6, learned from r²SCAN without spin), with D3(BJ) added. From 4 choices of reacting atoms it relaxed 288 poses with the bonds half made, tried to climb from 33 of them to saddles, and drove the bonds from 20 other starts, and found 25 paths, repeats included. A second learned potential made 179 further searches for saddles and relaxed 200 poses of the adsorbed gas. 9 of the lowest paths were then tried in DFT. The record gives one that runs downhill from the gas if there is one, and otherwise the lowest, preferring those without side reactions. Each saddle has a negative curvature in DFT, and was followed down on both sides. A lower path, or another reaction altogether, may exist. Any barrier between the gas and the path's start wasn't searched for in DFT.", "clusters": "A value “on a cluster” is the slab's in HSE06-D3(BJ), plus the named method's less HSE06-D3(BJ)'s on C5H9Cl6NOSi3, which is cut from each structure around the reacting atoms, with H on its 3 cut bonds. A gas is its own cluster. Those runs are PySCF's, all-electron and scalar-relativistic (X2C), with density fitting and no counterpoise correction. The functionals are in x2c-TZVPPall with added diffuse functions, and the VV10 and rVV10 terms are evaluated on densities that were converged without them. Whatever the cluster leaves out, such as most of a molecule's binding by dispersion, stays the hybrid's. As a test of the cut, the change from r²SCAN+rVV10 to HSE06-D3(BJ) in the reaction energy differs by 0.16 eV between cluster and slab, or 15% of that value. In six other cases, ωB97M-V's values on a cluster lay a mean 0.07 eV (6%) from its values on the whole slab in our DFT code, mostly binding more, and 0.19 eV (25%) for one adsorption.", "zero_point_terms": "They are harmonic, from the vibrations of 13 atoms at and around the reacting bonds, with all the others held. Each is for r²SCAN+rVV10's own states, and needn't suit a method whose value is between others. None is given for a value whose free molecule isn't wholly among those atoms. DFT's are from central differences of 0.03 Å, which soften the turning of an X–H, so that a free H₂'s or HF's reads up to about 200i cm⁻¹. "}, "known_errors": ["This sort of step missed our check against measurements. Against 4 measured apparent activation energies, of silanes with silica's OH and of water with Al–CH₃, with zero-point terms added, r²SCAN+rVV10 was off by 0.27 eV on average (31% of their mean size), and too low in 2. On the same structures the error was 0.26 eV (30%) in HSE06-D3(BJ), 0.28 eV (33%) in rev-vdW-DF2, 0.48 eV (56%) in RPBE. Of 5 differences over 0.3 eV between those cases, r²SCAN+rVV10 had the right sign in 3, and was off by 0.45 eV (55%) on average. One reference was measured in supercritical CO₂, and one is our slope through two measured rates. No barrier of a metal precursor, or on a nitride, was checked. As a rough test of energies, one molecule's ligand exchanges in r²SCAN+rVV10 released this share of a whole cycle's measured heat, which includes the film's condensation: 72% for Al₂O₃. These checks, and any counts of repeated searches, are from calculations in our DFT code, another code. On our DFT code's structures for 81 cases, VASP's barriers and energies differed from that code's by a mean 0.016 eV in r²SCAN+rVV10 (1.4% of their mean size), by 0.009 eV or less in HSE06-D3(BJ) and RPBE (under 1%), and by 0.031 eV in rev-vdW-DF2 (3%). In the 38 quickest of 64 cases that were repeated whole, r²SCAN+rVV10's values differed by a median 0.013 eV (1%). But three of those searches ended with another path or site, and had values up to fourfold, or 1.5 eV, apart.", "In 97 random steps of this kind, searched with one potential, a second search with twice the tries found a path more than 0.1 eV lower, or one with no barrier, in 16, where barriers averaged 0.9 eV. Three slower ones hadn't ended, and neither search can find a mechanism that wasn't among its routes.", "In our DFT code, a finer k-mesh moved barriers and reaction energies by under 0.01 eV on average (under 1%), and by 0.17 eV at most.", "Energies are electronic ones, extrapolated to no smearing, with no zero-point, thermal or entropy terms and no spin–orbit coupling. They hold for this slab and coverage, and the slab's size wasn't varied for this case."], "doubts": ["Some of these results are doubtful; see the notes after them."], "reacting_bonds": {"site_and_mechanism": "at an OH bonded to one Si, with that group's own hydrogen, with pyridine taking the proton", "bonds_to_form": ["Si113–O105"], "bonds_to_break": ["O105–H109", "Si113–Cl118"], "pairs_that_the_search_drew_together": ["H109–N124", "H109–Cl118"]}, "outcome": "One saddle was found on the path. The path's largest rise is from the path's end to the products apart.", "values": [{"quantity": "barrier, for a part of the step", "definition": "The energy of the saddle less that of the adsorbed complex. The path itself starts 0.39 eV above the latter, and no barrier between those two was calculated.", "eV": {"r²SCAN+rVV10": 0.52, "HSE06-D3(BJ)": 0.54, "rev-vdW-DF2": 0.48, "RPBE": 0.71, "ωB97M-V on a cluster": 0.49}, "agreement": "The slab's 3 methods with dispersion span 0.06 eV, or 12% of r²SCAN+rVV10's value.", "zero_point_term_to_add_eV": {"r²SCAN+rVV10": -0.07}}, {"quantity": "saddle's energy from the gas, for a part of the step", "definition": "The energy of the saddle less that of the reactants apart. It's negative where the saddle lies below the gas's level.", "eV": {"r²SCAN+rVV10": -1.13, "HSE06-D3(BJ)": -1.22, "rev-vdW-DF2": -1.07, "RPBE": 1.05, "ωB97M-V on a cluster": -1.15}, "agreement": "The slab's 3 methods with dispersion agree on the sign, and span 0.15 eV, or 13% of r²SCAN+rVV10's value. RPBE, without dispersion, has the opposite sign to r²SCAN+rVV10."}, {"quantity": "reverse barrier, for a part of the step", "definition": "The energy of the saddle less that of the path's end.", "eV": {"r²SCAN+rVV10": 1.27, "HSE06-D3(BJ)": 1.3, "rev-vdW-DF2": 1.13, "RPBE": 1.12, "ωB97M-V on a cluster": 1.35}, "agreement": "The slab's 3 methods with dispersion span 0.17 eV, or 13% of r²SCAN+rVV10's value.", "zero_point_term_to_add_eV": {"r²SCAN+rVV10": -0.14}}, {"quantity": "largest rise", "definition": "Each method's own largest rise from one state to a later one, between the reactants and the products, among the states that it calculated. In r²SCAN+rVV10 it's from the path's end to the products apart.", "eV": {"r²SCAN+rVV10": 1.32, "HSE06-D3(BJ)": 1.33, "rev-vdW-DF2": 1.22, "RPBE": 1.05, "ωB97M-V on a cluster": 1.42}, "agreement": "The slab's 3 methods with dispersion span 0.11 eV, or 8% of r²SCAN+rVV10's value."}, {"quantity": "adsorption energy", "definition": "The energy of the adsorbed complex less that of the reactants apart. It's negative where the gas binds, before it reacts. Only places near the reacting sites were searched.", "eV": {"r²SCAN+rVV10": -1.65, "HSE06-D3(BJ)": -1.75, "rev-vdW-DF2": -1.55, "RPBE": 0.34, "ωB97M-V on a cluster": -1.65}, "agreement": "The slab's 3 methods with dispersion agree on the sign, and span 0.20 eV, or 12% of r²SCAN+rVV10's value. RPBE, without dispersion, has the opposite sign to r²SCAN+rVV10."}, {"quantity": "reaction energy", "definition": "The energy of the products apart less that of the reactants apart. It's negative where the step releases energy. The surface after was relaxed from this path's end, and may not be in its lowest form.", "eV": {"r²SCAN+rVV10": -1.08, "HSE06-D3(BJ)": -1.19, "rev-vdW-DF2": -0.97, "RPBE": -0.18, "ωB97M-V on a cluster": -1.09}, "agreement": "The slab's 3 methods with dispersion agree on the sign, and span 0.22 eV, or 20% of r²SCAN+rVV10's value. RPBE, without dispersion, has the same sign as r²SCAN+rVV10."}, {"quantity": "reaction energy to the lowest product found", "definition": "The same equation's energy, to the lowest product of a separate search over sites and conformers, which a learned potential proposed and DFT relaxed. No path to that product was calculated. This case's series take this value. Its route or site, before it relaxed: at an OH bonded to one Si, with that group's own hydrogen, with pyridine taking the proton. In it O98 is bonded to Si113 and Si74; Si113 is bonded to O98, Cl118, Cl120 and Si115. It's the lower of the two in r²SCAN+rVV10, but in RPBE the product of the plain reaction energy lies lower.", "eV": {"r²SCAN+rVV10": -1.2, "HSE06-D3(BJ)": -1.29, "rev-vdW-DF2": -1.09, "RPBE": -0.14}, "agreement": "The slab's 3 methods with dispersion agree on the sign, and span 0.20 eV, or 17% of r²SCAN+rVV10's value. RPBE, without dispersion, has the same sign as r²SCAN+rVV10."}, {"quantity": "reaction energy before anything leaves", "definition": "The energy of the path's end less that of the reactants apart.", "eV": {"r²SCAN+rVV10": -2.4, "HSE06-D3(BJ)": -2.52, "rev-vdW-DF2": -2.2, "RPBE": -0.07, "ωB97M-V on a cluster": -2.51}, "agreement": "The slab's 3 methods with dispersion agree on the sign, and span 0.32 eV, or 13% of r²SCAN+rVV10's value. RPBE, without dispersion, has the same sign as r²SCAN+rVV10."}, {"quantity": "desorption energy of what leaves", "definition": "The energy of the products apart less that of the path's end. It includes the surface's relaxation afterwards, and no barrier to it was searched for.", "eV": {"r²SCAN+rVV10": 1.32, "HSE06-D3(BJ)": 1.33, "rev-vdW-DF2": 1.22, "RPBE": -0.11, "ωB97M-V on a cluster": 1.42}, "agreement": "The slab's 3 methods with dispersion agree on the sign, and span 0.11 eV, or 8% of r²SCAN+rVV10's value. RPBE, without dispersion, has the opposite sign to r²SCAN+rVV10."}], "notes": ["Where two minima follow each other on the path, the saddle between them wasn't located. They can differ in conformation or in bonding.", "No rate is given, since the barrier or the vibrations that were calculated don't support one.", "HSE06-D3(BJ)'s exact exchange is on VASP's coarser grid (PRECFOCK = Fast). "], "states": {"about": "All of these are r²SCAN+rVV10's, unless a key names another method. An atom's number is its place in the cell, and a bonded neighbour is any atom within about 1.3 times the sum of the covalent radii, which at a saddle can be a mere contact. Energies count from the surface before the step, with any arriving gas far away. An imaginary wavenumber is from DFT's curvature along a direction that the optimiser's model gave, so its size is roughly a lower limit. Stiff vibrations are the harmonic ones above 1300 cm⁻¹, of the atoms around the reacting bonds alone. A slab's gap and edges are those of the whole thin slab at its k-points, surface states and underside included, so they aren't the material's own. Where a molecule has no bound empty level, its LUMO is a state of its box. The dipole is the whole cell's, and is positive where its positive end is on top. Bader's charges are from VASP's smooth valence density, in basins that critic2 found, and in tests lay up to 0.23 e from those of our DFT code (about 6% of Si's, and 10% of H's). Bader's charges are left out where their basins were doubtful, and on a slab with covalent bonds between like atoms, where their signs can mislead. Hirshfeld's are on another scale, and are usually several times smaller. ", "in_order": [{"state": "the surface before the step", "is": "a minimum", "lengths_Å": {"O105–H109": 0.96}, "stiff_vibrations_per_cm": [3773], "bonded_neighbours_Å": {"O105": "H109 0.96, Si81 1.63", "H109": "O105 0.96"}, "bader_charges_e": {"O105": -1.49, "H109": 0.69}, "hirshfeld_charges_e": {"O105": -0.28, "H109": 0.17}, "gap_eV": {"r²SCAN+rVV10": 6.71, "HSE06-D3(BJ)": 7.75}, "band_edges_from_the_vacuum_eV": {"r²SCAN+rVV10": {"highest_filled": -8.31, "lowest_empty": -1.6}, "HSE06-D3(BJ)": {"highest_filled": -9.2, "lowest_empty": -1.44}}, "dipole_e_Å": -0.1}, {"state": "the first arriving gas", "is": "a molecule of Si₂Cl₆", "lengths_Å": {"Si113–Cl118": 2.03}, "bonded_neighbours_Å": {"Si113": "Cl120 2.03, Cl118 2.03, Cl119 2.03, Si115 2.33", "Cl118": "Si113 2.03"}, "hirshfeld_charges_e": {"Si113": 0.26, "Cl118": -0.09}, "homo_lumo_gap_eV": {"r²SCAN+rVV10": 6.09, "HSE06-D3(BJ)": 6.83}}, {"state": "the second arriving gas", "is": "a molecule of C₅H₅N", "stiff_vibrations_per_cm": [1390, 1407, 1505, 3133, 3138], "bonded_neighbours_Å": {"N124": "C123 1.33, C125 1.33"}, "hirshfeld_charges_e": {"N124": -0.17}, "homo_lumo_gap_eV": {"r²SCAN+rVV10": 4.55, "HSE06-D3(BJ)": 5.77}}, {"state": "the adsorbed complex", "is": "a minimum off the path, the lowest that was found with the gas whole, which may lie at another site", "energy_eV": -1.65, "lengths_Å": {"Si113–Cl118": 2.04, "N124–H109": 1.56, "Cl116–H111": 2.53}, "stiff_vibrations_per_cm": [1318, 1397, 1433, 1531, 2368, 3153, 3170], "bonded_neighbours_Å": {"H109": "O105 1.04", "H111": "O107 0.96", "Si113": "Cl120 2.03, Cl118 2.04, Cl119 2.04, Si115 2.36", "Cl116": "Si115 2.04", "Cl118": "Si113 2.04", "N124": "C123 1.34, C125 1.34"}, "hirshfeld_charges_e": {"H109": 0.09, "H111": 0.13, "Si113": 0.27, "Cl116": -0.03, "Cl118": -0.04, "N124": -0.08}, "gap_eV": {"r²SCAN+rVV10": 4.98, "HSE06-D3(BJ)": 5.78}, "dipole_e_Å": 0.21}, {"state": "the path's start", "is": "a minimum", "energy_eV": -1.26, "lengths_Å": {"Si113–O105": 3.55, "O105–H109": 1.01, "Si113–Cl118": 2.02, "H109–N124": 1.66, "H109–Cl118": 3.16}}, {"state": "the saddle", "is": "a saddle", "energy_eV": -1.13, "lengths_Å": {"Si113–O105": 2.52, "O105–H109": 1.24, "Si113–Cl118": 2.04, "H109–N124": 1.24, "H109–Cl118": 2.83}, "angles_deg": {"H109–O105–Si113": 104, "Cl118–Si113–O105": 80}, "imaginary_wavenumber_per_cm": 201, "stiff_vibrations_per_cm": [1340, 1387, 1414, 1565, 1585, 3178, 3181], "bonded_neighbours_Å": {"O105": "H109 1.24, Si81 1.60", "H109": "O105 1.24, N124 1.24", "Si113": "Cl120 2.04, Cl118 2.04, Cl119 2.10, Si115 2.35", "Cl118": "Si113 2.04", "N124": "H109 1.24, C125 1.33, C123 1.34"}, "hirshfeld_charges_e": {"O105": -0.34, "H109": 0.08, "Si113": 0.28, "Cl118": -0.07, "N124": -0.04}, "gap_eV": {"r²SCAN+rVV10": 4.58, "HSE06-D3(BJ)": 5.64}, "dipole_e_Å": 0.24}, {"state": "intermediate 1", "is": "a minimum", "energy_eV": -1.69, "lengths_Å": {"Si113–O105": 1.73, "O105–H109": 2.98, "Si113–Cl118": 2.14, "H109–N124": 1.03, "H109–Cl118": 2.49}, "stiff_vibrations_per_cm": [1398, 1553, 1561, 3223, 3232, 3302], "bonded_neighbours_Å": {"O105": "Si81 1.61, Si113 1.73", "H109": "N124 1.03", "Si113": "O105 1.73, Cl120 2.11, Cl118 2.14, Cl119 2.26, Si115 2.36", "Cl118": "Si113 2.14", "N124": "H109 1.03, C125 1.34, C123 1.34"}, "hirshfeld_charges_e": {"O105": -0.34, "H109": 0.12, "Si113": 0.28, "Cl118": -0.12, "N124": 0.01}, "gap_eV": {"r²SCAN+rVV10": 2.73, "HSE06-D3(BJ)": 3.66}, "dipole_e_Å": -0.15}, {"state": "the path's end", "is": "a minimum", "energy_eV": -2.4, "lengths_Å": {"Si113–O105": 1.63, "O105–H109": 3.68, "Si113–Cl118": 3.72, "H109–N124": 1.06, "H109–Cl118": 1.98}, "stiff_vibrations_per_cm": [1403, 1549, 1591, 2810, 3203, 3220], "bonded_neighbours_Å": {"O105": "Si113 1.63, Si81 1.64", "H109": "N124 1.06", "Si113": "O105 1.63, Cl119 2.04, Cl120 2.04, Si115 2.35", "Cl118": "none", "N124": "H109 1.06, C125 1.34, C123 1.34"}, "bader_charges_e": {"O105": -1.61, "H109": 0.58, "Si113": 2.39, "Cl118": -0.74, "N124": -1.42}, "hirshfeld_charges_e": {"O105": -0.3, "H109": 0.09, "Si113": 0.33, "Cl118": -0.3, "N124": 0.0}, "gap_eV": {"r²SCAN+rVV10": 3.33, "HSE06-D3(BJ)": 4.33}, "dipole_e_Å": 0.14}, {"state": "the surface after the step", "is": "a minimum", "lengths_Å": {"Si113–O105": 1.61}, "bonded_neighbours_Å": {"O105": "Si113 1.61, Si81 1.63", "Si113": "O105 1.61, Cl119 2.03, Cl120 2.05, Si115 2.34"}, "bader_charges_e": {"O105": -1.62, "Si113": 2.32}, "hirshfeld_charges_e": {"O105": -0.3, "Si113": 0.33}, "gap_eV": {"r²SCAN+rVV10": 6.01, "HSE06-D3(BJ)": 6.79}, "band_edges_from_the_vacuum_eV": {"r²SCAN+rVV10": {"highest_filled": -7.81, "lowest_empty": -1.8}, "HSE06-D3(BJ)": {"highest_filled": -8.36, "lowest_empty": -1.57}}, "dipole_e_Å": 0.0}, {"state": "the leaving gas", "is": "a molecule of C₅H₆NCl", "lengths_Å": {"H109–N124": 1.42, "H109–Cl118": 1.44}, "stiff_vibrations_per_cm": [1386, 1453, 1538, 3165, 3169], "bonded_neighbours_Å": {"H109": "Cl118 1.44", "Cl118": "H109 1.44", "N124": "C125 1.33, C123 1.33"}, "hirshfeld_charges_e": {"H109": 0.04, "Cl118": -0.35, "N124": -0.05}, "homo_lumo_gap_eV": {"r²SCAN+rVV10": 3.61, "HSE06-D3(BJ)": 4.68}}]}, "structures": {"about": "Positions in Å of the reacting groups and the atoms that hold them, with the vacuum along +z. The slab is periodic in its plane, so two bonded atoms may be printed a cell apart. The minima and saddles are r²SCAN+rVV10's.", "the path's start": "Si81 5.07 12.26 12.87; O105 5.00 11.75 14.38; H109 4.41 11.05 14.79; Si113 5.27 14.31 16.82; Cl114 8.13 12.33 15.38; Si115 7.53 13.71 16.74; Cl116 8.56 15.44 16.39; Cl117 7.99 13.01 18.60; Cl118 4.07 12.78 17.41; Cl119 5.22 15.77 18.25; Cl120 4.60 15.12 15.08; C121 3.76 7.36 17.07; C122 2.70 7.80 16.30; C123 2.80 9.04 15.67; N124 3.88 9.81 15.77; C125 4.90 9.38 16.51; C126 4.89 8.17 17.19; H127 3.72 6.40 17.57; H128 1.80 7.21 16.18; H129 1.99 9.43 15.07; H130 5.78 10.03 16.54; H131 5.74 7.86 17.78", "the saddle": "Si81 5.09 12.30 12.94; O105 4.95 11.93 14.48; H109 4.70 10.87 15.07; Si113 4.97 13.64 16.33; Cl114 8.08 11.66 15.09; Si115 7.20 12.92 16.43; Cl116 8.30 14.67 16.31; Cl117 7.47 12.07 18.26; Cl118 3.32 12.57 16.86; Cl119 5.17 14.86 18.02; Cl120 4.56 15.02 14.88; C121 3.97 7.45 16.98; C122 2.97 8.08 16.25; C123 3.25 9.29 15.64; N124 4.47 9.84 15.72; C125 5.44 9.24 16.42; C126 5.22 8.04 17.07; H127 3.78 6.49 17.46; H128 1.98 7.65 16.15; H129 2.52 9.85 15.06; H130 6.40 9.74 16.42; H131 6.03 7.58 17.62", "the path's end": "Si81 5.20 12.32 12.82; O105 5.05 11.85 14.38; H109 2.04 10.71 16.17; Si113 5.41 12.68 15.73; Cl114 8.89 11.80 15.14; Si115 7.68 13.12 16.10; Cl116 8.15 15.03 15.52; Cl117 8.06 13.01 18.10; Cl118 1.70 12.67 16.09; Cl119 4.80 11.55 17.31; Cl120 4.55 14.53 15.69; C121 1.43 7.00 15.93; C122 0.40 7.87 16.28; C123 0.67 9.22 16.37; N124 1.91 9.66 16.14; C125 2.92 8.86 15.77; C126 2.70 7.50 15.67; H127 1.22 5.94 15.83; H128 -0.61 7.51 16.45; H129 -0.06 9.98 16.61; H130 3.86 9.33 15.55; H131 3.51 6.86 15.37"}, "notes_on_the_results": {"doubts": ["Si113–Cl118 parted between intermediate 1 and the path's end, where no saddle was located, so the saddles given are those of other parts of the step."]}, "run_times": ["search for the step's paths with the learned potential PET-MAD and D3(BJ) (131 atoms): 8,712 s on 16 vCPUs (AMD EPYC).", "first guesses at the step's saddles with the learned potential PET-MAD and D3(BJ) (131 atoms): 654 s on 16 vCPUs (AMD EPYC).", "searches for saddles and their ends with a learned potential, and not DFT, 3 runs (131 atoms): 41 to 392 s each on one shared H100.", "relaxations with a learned potential, and not DFT, 2 runs (118 to 131 atoms): 46 to 72 s each on one shared H100.", "checks of the proposed structures with the learned potential PET-MAD and D3(BJ), 2 runs (131 atoms): 52 to 494 s each on 8 vCPUs (AMD EPYC).", "search for the lowest product with the learned potential PET-MAD and D3(BJ) (131 atoms): 519 s on 16 vCPUs (AMD EPYC).", "single points of a molecule or a capped cluster in HSE06-D3(BJ), ωB97M-V, r²SCAN+rVV10, in a triple-zeta basis, in PySCF, 5 runs (6 to 13 atoms): 34 to 126 s each on 8 vCPUs (AMD EPYC, Intel Xeon).", "single points of a molecule or a capped cluster in HSE06-D3(BJ), ωB97M-V, r²SCAN+rVV10, in a triple-zeta basis, in PySCF, 4 runs (25 atoms): 347 to 1,378 s each on 16 vCPUs (AMD EPYC, Intel Xeon)."]}